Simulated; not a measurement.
{"formula": "Ba2PdCl6", "space_group": "P2_1/c", "property": "refractive index and optical absorption", "method": {"name": "r²SCAN+rVV10 by independent particles, moved to HSE06's gap, without excitons, local fields, phonons or spin–orbit coupling", "program": "dft", "known_error": "In our tests on 54 crystals with direct gaps over 1.2 eV, it missed the refractive index measured below the gap by 3% on average, while Abbe numbers were about a quarter too high, and absorption near the edge was often only half the measured."}, "notes": ["If this gap lies between the filled and the empty d levels of Pd, excitations within that shell can absorb light far below it.", "The onsets share the error of HSE06's gap. We have no test on such crystals, and in our tests on nine compounds of Pd, Pt or Ir without moments, none an oxide, fluoride or chloride, HSE06 missed the measured gap by 0.3 eV on average, either way.", "Coordinates of k are in the reciprocal axes of the conventional cell.", "The remaining notes are on the crystal's structure and ground state.", "In our tests on compounds of Rh, Ir, Pd, Pt or Au with oxygen or a halogen, the gap in r²SCAN+rVV10 was typically 30 to 50% narrower than HSE06's, which may itself be too wide."], "caution": "Some of these results are doubtful; see the notes after them.", "values": {"refractive_index_at_long_wavelengths": 1.87, "electronic_permittivity": 3.48, "refractive_index_at_589_nm": 1.93, "refractive_index_at_589_nm_by_polarisation": {"at 34° from c": 1.89, "along b": 1.92, "at 34° from a": 1.96}, "birefringence_at_long_wavelengths": 0.07, "birefringence_at_589_nm": 0.072, "abbe_number": 17, "onset_of_direct_absorption_at_1_per_μm_eV": 3.36, "onset_above_band_gap_eV": 0.07, "onset_of_direct_absorption_at_10_per_μm_eV": 3.4, "direct_absorption_at_589_nm_per_μm": 0, "efficiency_of_an_ideal_solar_cell_0.5_μm_thick_by_direct_absorption_percent": 1.9}, "structure": {"cell": {"a": 9.343, "b": 6.056, "c": 8.857, "beta": 90.59}, "sites": [["Ba", "4e", 0.2739, 0.0699, 0.6274], ["Pd", "2a", 0, 0, 0], ["Cl", "4e", 0.0351, 0.1905, 0.3505], ["Cl", "4e", 0.2412, 0.58, 0.4799], ["Cl", "4e", 0.4197, 0.0834, 0.3238]], "relaxed_in": "r²SCAN+rVV10", "starting_structure": "a calculated one from the Open Quantum Materials Database"}, "ground_state": {"method": "r²SCAN+rVV10", "program": "dft", "energy_above_hull_meV_per_atom": 13, "magnetic_order": "none"}, "notes_on_the_results": {"notes": ["Every transition is moved up by 1.36 eV, which makes the least direct gap 3.36 eV, as in HSE06. The band gap in HSE06 is 3.30 eV, and without phonons nothing is absorbed between the two.", "The transition across r²SCAN+rVV10's least direct gap, at a point near k = (0, 0.2, 0), is weak: its Kane energy 2|p|²/m is 0.08 eV, as a mean over polarisations. No transition at that point up to 3.0 eV higher has a mean Kane energy of 1 eV. But absorption is strong just above that gap, so the transition across the least direct gap doesn't describe the edge.", "Some polarisation reaches 1 per μm at 3.36 eV, and at 3.54 eV all of them do, a spread of 0.17 eV. The first polarisation lies at 4° from c and the last nearly perpendicular to the bc plane, 89° apart.", "Up to 10 eV, the mean ε₂, smoothed by 0.1 eV, has 5 peaks, of which the lowest in energy and the most prominent are 1.8 at 3.5 eV, 2.3 at 5.4 eV, 2.8 at 6.5 eV and 4.5 at 9.5 eV.", "Spin–orbit coupling, which is left out, narrows the band gap by 0.06 eV, and may move the onsets by as much."]}, "run_times": {"this_property": ["HSE06 single point with band energies (18 atoms, 24 k-points, bands at 7 k-points): 28 s on 32 vCPUs (Intel Xeon).", "r²SCAN+rVV10 single point with independent-particle optics (18 atoms, 36 k-points, 18-point k-mesh for the optics, 199 bands, k·p interpolation between the k-points): 2.4 min on 4 vCPUs (Intel Xeon).", "r²SCAN+rVV10 single point with independent-particle optics (18 atoms, 36 k-points, 1 k-point for the optics, 63 empty bands): 18 s on 16 vCPUs (Intel Xeon).", "Together these used 29 vCPU-minutes."]}}